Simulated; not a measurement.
{"material": "amorphous As₄₅Te₅₅", "nominal_atomic_percent": {"As": 45.0, "Te": 55.0}, "how_its_cells_were_made": "A learned potential (a NEP) cooled 6 melts of about 100 atoms (starting temperature 1200 K) at 0.7 K/ps, under 0.3 GPa, and another, PET-MAD, annealed them. VASP, in r²SCAN+rVV10 without spin, then relaxed each glass's atoms and volume at 0 K. The melts were cooled under a load, which was chosen to bring six trial glasses near their measured densities. So fast a quench leaves more disorder than a real glass has, and the composition may really crystallise or unmix.", "cells": 6, "density": {"method": "The volume that VASP's r²SCAN+rVV10 gave after the learned potential's quench.", "known_error": "It was about 4% under the measured density in 32 chalcogenide glasses and films.", "g_per_cm3": 5.37}, "thermal_conductivity": {"method": "Calculated by the harmonic theory of Allen and Feldman, in r²SCAN+rVV10 without spin, by our plane-wave PAW DFT code. That relaxed each cell's atoms again at its volume, to 0.003 eV/Å, and found its force constants by perturbation theory, at 300 eV and Γ. They were interpolated to 4×4×4 wavevectors, with the long-ranged forces of the Born charges. Those forces are left out in cells 1, 2, 3 and 5, where the filled and empty levels at that k-point, which may be a defect's, lie within 0.5 eV, and the levels there are smeared by 0.05 eV. A mode's diffusivity sums its couplings to the others by the heat flux, and we gave that sum's delta function a Gaussian's standard deviation of 0.3 to 0.31 meV, which is four spacings of the lower half of the modes. The modes have Bose–Einstein statistics, and the structure is frozen at every temperature. Anharmonicity, the long free paths of sound waves, any electrons' heat and a film's interfaces are left out.", "known_error": "It usually reads low, and it failed its check on changes. For about 35 chalcogenide glasses and films at room temperature, it gave a median of about 0.75 of the measured value, and 0.6 to 1.15 for eight in ten. Most bulk selenides read about 0.7, as did Ge₂Sb₂Te₅, the best-measured film, while one laboratory's films and two Te-rich glasses mostly read high. It followed the changes among bulk Ge–Ga–Se glasses, but among like tellurides it did worse than assuming none. Other temperatures are unchecked, and many such glasses soften or crystallise below 600 K.", "numerical_tests": "In tests on about ten chalcogenide cells, another k-point moved the value at 300 K by up to 4%, and the recommended 500 eV by about 1% at most. Leaving out the Born charges' forces lowered it by 2 to 6%. VASP's force constants, with our own sum, gave 7% more in one cell. Twice the atoms moved GeSe₂'s by −1 ± 3%.", "cautions": ["Some of these results are doubtful; see the notes after them."], "at_300_k_w_per_m_k": 0.142, "its_standard_error_over_the_cells": 0.003, "by_cell_at_300_k_w_per_m_k": {"1": 0.147, "2": 0.149, "3": 0.141, "4": 0.132, "5": 0.147, "6": 0.134}, "thermal_diffusivity_at_300_k_mm2_per_s": 0.113, "by_temperature_w_per_m_k": {"100 K": 0.133, "150 K": 0.138, "200 K": 0.14, "250 K": 0.141, "300 K": 0.142, "400 K": 0.142, "500 K": 0.142, "600 K": 0.142}, "notes_on_the_results": {"cautions": ["In cells 4 and 5, some interpolated modes away from Γ are imaginary, and are left out.", "In cell 5, halving or doubling the Gaussian changes the value at 100 K by 10%."]}}, "minimum_thermal_conductivity": {"method": "Cahill and Pohl's formula, for comparison, with the speeds of sound from Voigt's averages of VASP's r²SCAN+rVV10 elastic constants. For those a learned potential proposed how the ions follow a strain.", "known_error": "It reads high. For about 35 chalcogenides, the value at 300 K was a median 1.3 times the measured one, and 1.1 to 2.1 for eight in ten. Such cells' Young's moduli average about 14% under the measured ones, so the speeds are probably a little low.", "longitudinal_and_transverse_speeds_km_per_s": [2.22, 1.17], "at_300_k_w_per_m_k": 0.25, "at_high_temperature_w_per_m_k": 0.25}, "thermodynamics": {"method": "Our harmonic sums over the same r²SCAN+rVV10 modes of our DFT code, at constant volume.", "known_error": "They weren't checked against measurements. They leave out anharmonicity, expansion, the glass transition and the configurational entropy.", "heat_capacity_j_per_g_k": {"100 K": 0.187, "150 K": 0.212, "200 K": 0.223, "250 K": 0.229, "300 K": 0.232, "400 K": 0.236, "500 K": 0.237, "600 K": 0.238}, "vibrational_entropy_at_300_k_j_per_k_and_mole_of_atoms": 46.3, "zero_point_energy_mev_per_atom": 21.1}, "vibrations": {"method": "Our sums over the same harmonic r²SCAN+rVV10 modes and Allen–Feldman diffusivities of our DFT code, with the cells pooled. A participation ratio is 1 where all atoms share a mode's energy equally.", "known_error": "They weren't checked against measurements. In four cells of various glasses, VASP's wavenumbers agreed within about 5 cm⁻¹ (root mean square). So small a cell describes the lowest band poorly, and overstates a localised mode's participation ratio.", "columns": ["per cent of the modes", "their mean diffusivity in mm²/s", "per cent of the conductivity at 300 K", "their mean participation ratio at Γ", "per cent of the infrared intensity at Γ, by the Born charges of cells 4 and 6"], "by_wavenumber_per_cm": {"0 to 20": [3.3, 0.473, 14.4, 0.4, 1.8], "20 to 40": [11.5, 0.273, 28.6, 0.44, 6.0], "40 to 60": [14.5, 0.187, 24.6, 0.44, 9.1], "60 to 80": [13.8, 0.132, 16.5, 0.42, 9.4], "80 to 100": [10.5, 0.086, 8.1, 0.37, 10.6], "100 to 120": [5.6, 0.033, 1.7, 0.18, 6.5], "120 to 140": [3.3, 0.02, 0.6, 0.1, 12.1], "140 to 160": [4.2, 0.012, 0.5, 0.07, 10.1], "160 to 180": [7.2, 0.022, 1.4, 0.13, 13.3], "180 to 200": [10.2, 0.025, 2.2, 0.16, 10.5], "200 to 220": [8.3, 0.019, 1.3, 0.12, 6.0], "220 to 240": [5.5, 0.008, 0.4, 0.08, 2.7], "240 to 260": [1.9, 0.003, 0.1, 0.04, 1.9], "260 to 280": [0.1, 0.0, 0.0, 0.02, 0.0]}}, "run_times": ["r²SCAN+rVV10 relaxation, perturbation theory and Allen–Feldman sums in our DFT code, 4 runs (98 to 102 atoms): 979 to 3,274 s each on 16 vCPUs (AMD EPYC, Intel Xeon).", "r²SCAN+rVV10 relaxation, perturbation theory with a field and Allen–Feldman sums in our DFT code, 2 runs (102 atoms): 2,787 to 3,216 s each on 16 vCPUs (AMD EPYC)."]}